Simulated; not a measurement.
{"formula": "BaAuVTe3", "space_group": "P2_1/m", "property": "orbital make-up of the electronic states", "method": {"name": "r²SCAN+rVV10, with Löwdin's projections of the states", "program": "our DFT code", "known_error": "In our tests on 61 crystals, our DFT code and VASP agreed within 0.05 eV on a centre and 1 point on a share nine times in ten, but another choice of orbitals often changes a share by 10 to 60% of itself, and typically moves a centre by 0.1 eV, or by 0.3 for an early metal's d and 0.7 for a metal's p."}, "notes": ["Our DFT code projects the states on free atoms' orbitals, made orthogonal by Löwdin's method, and our own script averages over energy, so counts and shares are approximate.", "A shell's centre is the mean energy of the middle 80% of its filled states, over all its element's atoms, and its marks are the means around their 10% and 90% points. Its count includes its share of the bonds, so a formally empty shell has one too.", "Energies are from the Fermi level, and states are counted down to −12 eV, or −17 for Ba 5p, V 3d, Te 5s and Te 5p. A shell may have gaps between its marks, so its centre is a mean and needn't be a level. Weight in a distant band can pull a mark far out, and the centre too.", "Densities of states are of both spins, and are converged to about 5%, except beside narrow peaks and in dips. Those at the Fermi level are averaged over about 0.1 eV, so beside a steep edge they take in its tail.", "The rest of the states lies in shells that aren't named, such as most elements' outer s, or in no orbital, as between the atoms. Most metals' empty p shells aren't projected on, so their neighbours' counts and shares take in part of that weight.", "The empty d shell of Ba is projected on for the shares, and not for the counts.", "The d shell of Ba is wide enough to take in part of the neighbours' states, so its weight at the Fermi level can be too high.", "These states are calculated without spin–orbit coupling, which would split Au 5d, Ba 5p and Te 5p.", "The remaining notes are on the crystal's structure and ground state.", "r²SCAN+rVV10 can give a metal moments that are too large, or that the real one lacks, and can choose the wrong order."], "caution": "The crystal's structure or ground state is in some doubt; see the notes after the results.", "structure": {"cell": {"a": 8.595, "b": 4.345, "c": 9.796, "beta": 104.35}, "sites": [["Ba", "2e", 0.2035, 0.25, 0.2429], ["Au", "2e", 0.0938, 0.25, 0.5547], ["V", "2e", 0.6782, 0.25, 0.1449], ["Te", "2e", 0.114, 0.25, 0.865], ["Te", "2e", 0.538, 0.25, 0.8581], ["Te", "2e", 0.719, 0.25, 0.4424]], "relaxed_in": "r²SCAN+rVV10", "starting_structure": "a calculated one from the Open Quantum Materials Database"}, "values": {"filled_shells": {"Ba 5p": {"electrons_per_atom": 6.0, "centre_eV": -13.59, "lower_mark_eV": -13.8, "upper_mark_eV": -12.9}, "Au 5d": {"electrons_per_atom": 9.7, "centre_eV": -4.51, "lower_mark_eV": -6.0, "upper_mark_eV": -2.5}, "V 3d": {"electrons_per_atom": 3.8, "centre_eV": -1.21, "lower_mark_eV": -3.2, "upper_mark_eV": -0.2}, "Te 5s": {"electrons_per_atom": 1.8, "centre_eV": -11.08, "lower_mark_eV": -12.2, "upper_mark_eV": -8.7}, "Te 5p": {"electrons_per_atom": 4.8, "centre_eV": -2.57, "lower_mark_eV": -4.9, "upper_mark_eV": -0.9}}, "states_at_the_fermi_level_per_eV_per_atom": 0.36, "mean_states_per_eV_per_atom_in_ranges_from_the_fermi_level": {"−1.5 to 0 eV": 0.73, "−0.3 to 0 eV": 0.52, "0 to 0.3 eV": 0.35, "0 to 1.5 eV": 0.16}, "shares_at_the_fermi_level_percent": {"V 3d": 58, "Te 5p": 30, "Au 5d": 5, "Ba 5d": 3, "Te 5s": 1, "the rest": 4}, "states_at_the_fermi_level_per_eV_per_atom_of_its_element": {"Ba 5d": 0.059, "Au 5d": 0.12, "V 3d": 1.24, "Te 5s": 0.006, "Te 5p": 0.21}}, "ground_state": {"method": "r²SCAN+rVV10", "program": "our DFT code", "energy_above_hull_meV_per_atom": 93, "magnetic_order": "ferromagnetic", "kind_of_order_is_decided_in_this_method": false}, "notes_on_the_results": {"notes": ["Within 1.5 eV of the Fermi level the density of states, per eV and atom and averaged over about 0.1 eV, is highest (0.99) at the lower end of that range. Within 1.5 eV of the Fermi level it is lowest (0.044) at +0.85 eV.", "The remaining notes are on the crystal's structure and ground state.", "The crystal's relaxation moved far from the starting structure.", "The magnetic order is undecided, since the lowest states are too close to rank with confidence."]}, "run_times": {"this_property": ["Our DFT code, r²SCAN+rVV10 single point with density of states, 2 runs (12 atoms, 160 k-points, 840-point k-mesh for the density of states, spin-polarised): 2.3 to 2.4 min each on 16 vCPUs (AMD EPYC).", "Of these, the runs added for the analysis of the shells (methods run: r²SCAN+rVV10) used 37 vCPU-minutes.", "Of these, the runs added for the analysis of the Fermi level (methods run: r²SCAN+rVV10) used 38 vCPU-minutes.", "A calculation may also rest on runs that weren't added for it."]}}